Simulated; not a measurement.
{"formula": "K3NaFe2O8", "space_group": "P-3m1", "property": "infrared spectrum", "method": {"name": "r²SCAN+U (U = 2.5 eV on Fe), from the harmonic vibrations at Γ and the Born charges, with those charges from Berry phases, and with the electronic permittivity in HSE06", "program": "dft", "known_error": "In our tests of r²SCAN on 200 measured infrared and Raman lines of 41 crystals, half of the frequencies were within 1.6% and nine in ten within 7%, soft ones worst, but no intensity was compared with a measurement; none of those tests was on a magnet."}, "notes": ["In our tests HSE06's electronic permittivity was 5% below the measured one in MnO, and 7 to 25% below PBEsol+U's in four oxides.", "By symmetry, the optical modes are 5A1g + 6Eg, seen in Raman spectra alone; 6A2u + 7Eu, seen in infrared spectra alone; and A1u + A2g, seen in neither.", "Only a few kinds of bond are examined in naming a mode's motion, so it may also stretch others.", "The magnetic order has less symmetry than the atoms, and the modes are averaged over its domains, so any splitting that it causes is left out.", "The lines are at their harmonic, transverse frequencies. Stability away from Γ wasn't calculated. Intensities are areas, averaged over directions and for a mole of the formula as it's written. A relative one has the largest as 100, and is null where symmetry forbids the line. Brackets give the direction of the field that is absorbed. Only the main shares of the kinetic energy are given.", "The remaining notes are on the crystal's structure and ground state.", "In our tests on oxides, the gap in r²SCAN with a U missed measured ones by 0.5 eV on average, and was about as often too wide as too narrow.", "r²SCAN+U can choose the wrong magnetic order, or give one to a crystal that really has none."], "caution": "Some of these results are doubtful; see the notes after them.", "values": {"infrared_active_lines": 13, "strongest_line_cm-1": 849, "its_intensity_km_per_mol": 2150, "total_intensity_km_per_mol": 4485, "highest_polar_longitudinal_frequency_cm-1": 966, "lines": [{"frequency_cm-1": 31, "symmetry": "Eu (⊥ c)", "relative_intensity": 2, "raman_active": false, "kinetic_energy": "O 58%, K 40%"}, {"frequency_cm-1": 60, "symmetry": "Eg", "relative_intensity": null, "raman_active": true, "kinetic_energy": "O 65%, Fe 20%, K 15%"}, {"frequency_cm-1": 97, "symmetry": "A2g", "relative_intensity": null, "raman_active": false, "kinetic_energy": "O 100%", "motion": "turns FeO₄ groups"}, {"frequency_cm-1": 102, "symmetry": "Eg", "relative_intensity": null, "raman_active": true, "kinetic_energy": "O 75%, Fe 16%", "motion": "turns FeO₄ groups"}, {"frequency_cm-1": 104, "symmetry": "Eu (⊥ c)", "relative_intensity": 3, "raman_active": false, "kinetic_energy": "K 54%, O 45%"}, {"frequency_cm-1": 110, "symmetry": "A1u", "relative_intensity": null, "raman_active": false, "kinetic_energy": "O 100%", "motion": "turns FeO₄ groups"}, {"frequency_cm-1": 113, "symmetry": "A1g", "relative_intensity": null, "raman_active": true, "kinetic_energy": "K 46%, Fe 32%, O 22%"}, {"frequency_cm-1": 130, "symmetry": "Eu (⊥ c)", "relative_intensity": 14, "raman_active": false, "kinetic_energy": "K 72%, O 17%"}, {"frequency_cm-1": 134, "symmetry": "A2u (∥ c)", "relative_intensity": 0, "raman_active": false, "kinetic_energy": "K 93%"}, {"frequency_cm-1": 136, "symmetry": "Eg", "relative_intensity": null, "raman_active": true, "kinetic_energy": "K 75%, O 15%"}, {"frequency_cm-1": 159, "symmetry": "A2u (∥ c)", "relative_intensity": 8, "raman_active": false, "kinetic_energy": "K 70%, O 16%"}, {"frequency_cm-1": 163, "symmetry": "A1g", "relative_intensity": null, "raman_active": true, "kinetic_energy": "K 52%, O 29%, Fe 18%"}, {"frequency_cm-1": 208, "symmetry": "Eu (⊥ c)", "relative_intensity": 13, "raman_active": false, "kinetic_energy": "Na 90%"}, {"frequency_cm-1": 233, "symmetry": "A2u (∥ c)", "relative_intensity": 8, "raman_active": false, "kinetic_energy": "Na 85%"}, {"frequency_cm-1": 324, "symmetry": "Eu (⊥ c)", "relative_intensity": 2, "raman_active": false, "kinetic_energy": "O 100%", "motion": "bends FeO₄ groups"}, {"frequency_cm-1": 329, "symmetry": "Eg", "relative_intensity": null, "raman_active": true, "kinetic_energy": "O 99%", "motion": "bends FeO₄ groups"}, {"frequency_cm-1": 337, "symmetry": "Eu (⊥ c)", "relative_intensity": 4, "raman_active": false, "kinetic_energy": "O 66%, Fe 31%", "motion": "bends FeO₄ groups"}, {"frequency_cm-1": 341, "symmetry": "Eg", "relative_intensity": null, "raman_active": true, "kinetic_energy": "O 73%, Fe 26%", "motion": "bends FeO₄ groups"}, {"frequency_cm-1": 353, "symmetry": "A2u (∥ c)", "relative_intensity": 5, "raman_active": false, "kinetic_energy": "O 72%, Fe 28%", "motion": "bends FeO₄ groups"}, {"frequency_cm-1": 368, "symmetry": "A1g", "relative_intensity": null, "raman_active": true, "kinetic_energy": "O 77%, Fe 21%", "motion": "bends FeO₄ groups"}, {"frequency_cm-1": 839, "symmetry": "Eg", "relative_intensity": null, "raman_active": true, "kinetic_energy": "O 73%, Fe 27%", "motion": "stretches Fe–O antisymmetrically"}, {"frequency_cm-1": 849, "symmetry": "Eu (⊥ c)", "relative_intensity": 100, "raman_active": false, "kinetic_energy": "O 73%, Fe 27%", "motion": "stretches Fe–O antisymmetrically"}, {"frequency_cm-1": 853, "symmetry": "A2u (∥ c)", "relative_intensity": 7, "raman_active": false, "kinetic_energy": "O 96%", "motion": "stretches Fe–O"}, {"frequency_cm-1": 860, "symmetry": "A1g", "relative_intensity": null, "raman_active": true, "kinetic_energy": "O 99%", "motion": "stretches Fe–O symmetrically"}, {"frequency_cm-1": 921, "symmetry": "A2u (∥ c)", "relative_intensity": 42, "raman_active": false, "kinetic_energy": "O 76%, Fe 24%", "motion": "stretches Fe–O antisymmetrically"}, {"frequency_cm-1": 931, "symmetry": "A1g", "relative_intensity": null, "raman_active": true, "kinetic_energy": "O 72%, Fe 28%", "motion": "stretches Fe–O antisymmetrically"}]}, "structure": {"cell": {"a": 5.77, "c": 7.485}, "sites": [["K", "1a", 0, 0, 0], ["K", "2d", "1/3", "2/3", 0.3407], ["Na", "1b", 0, 0, 0.5], ["Fe", "2d", "1/3", "2/3", 0.7776], ["O", "2d", "1/3", "2/3", 0.9933], ["O", "6i", 0.1798, 0.8202, 0.6971]], "relaxed_in": "r²SCAN+U (U = 2.5 eV on Fe)", "starting_structure": "a calculated one from the Materials Project"}, "ground_state": {"method": "r²SCAN+U", "program": "dft", "energy_above_hull_meV_per_atom": 88, "magnetic_order": "antiferromagnetic"}, "notes_on_the_results": {"notes": ["The Born charges, as means over directions and each element's atoms, are 1.21 for K, 1.49 for Na, 2.57 for Fe and −1.28 for O. A line's dipole needn't follow from the mean Born charges, since their principal values run from 0.92 to 1.44 for K and from −2.33 to −0.58 for O.", "The polar mode at 31 cm⁻¹ is so soft that a small error in the forces would move it far."]}, "run_times": {"this_property": ["r²SCAN+U finite-difference Γ-point phonons with their ground state (28 atoms, 36 k-points, spin-polarised): 6.9 min on 16 vCPUs (Intel Xeon).", "r²SCAN+U single point with Berry-phase polarisation, 27 runs (28 atoms, 60 k-points, spin-polarised): 17 to 96 s each on 16 vCPUs, summing to 24 min.", "HSE06 single point (28 atoms, 12 k-points, spin-polarised): 5.2 min on 16 vCPUs (Intel Xeon).", "HSE06 DFPT permittivity and Born charges with their ground state (28 atoms, 12 k-points, further k-points of its own for the field's response, spin-polarised): 9.1 min on 32 vCPUs (Intel Xeon).", "Together these used 14 vCPU-hours."]}}